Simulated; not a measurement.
{"material": "amorphous Si₇₃La₁₅Ba₁₂ oxide", "family": "silicate glasses and oxynitrides", "design": {"base": "Si", "second": "La", "second_percent": 15, "third": "Ba", "third_percent": 12, "fourth": null, "fourth_percent": 0, "nitrogen": 0}, "nominal_atomic_percent": {"Ba": 4.28, "La": 5.35, "O": 64.35, "Si": 26.02}, "method": "One cell of this glass, which learned potentials quenched from the melt and DFT then relaxed. One cell's values scatter about the glass's. Springs kept the hot anions from pairing. So fast a quench leaves more disorder than a real glass has, and the composition may really crystallise or unmix. VASP then calculated the cells in r²SCAN+rVV10 at one k-point, without spin. A cell counts as relaxed if no force is over 0.15 eV/Å. A learned potential proposes how the ions follow a strain or a field, and directions in which it slides are pinned. That can leave one cell's modulus a fifth too high. The moduli are Voigt's averages, an upper bound. Neighbours are counted within 1.32 times the cation's usual distance to its three nearest anions, and their means are over the cations. The mean bond length averages each kind of bond's median. The formation energy is from the elements' crystals and molecules, whose runs had their own cutoff and k-meshes, with no correction. The electrons' responses are plain r²SCAN's. The spectrum is of independent electrons on a finer mesh, with the empty bands raised by HSE06's shift. Tauc's line is fitted where α is 30,000 to 200,000 per cm, and no gap is given where it ends well below the cells' lowest transitions. The index is at 633 nm, from ε∞ in a finite field, with that spectrum's dispersion.", "check_against_measurements": {"summary": "Against measurements on dense films and bulk glasses of oxides and oxynitrides, this method's mean error, and its root-mean-square error in a change, were: density 1% low and 5% (45 cases); Young's modulus 18% low and 21% (29 cases); index 1% high and 3% (34 cases); dielectric constant κ 3% low and 37% (76 cases); Tauc gap 13% low and 23% (31 cases, and 1 with no value). Over amorphous materials of all sorts, they were 1% high and 2% for 50 bond lengths, and 1% high and 13% for 53 coordination numbers. No formation energy or thermal conductivity was compared.", "properties": {"density": {"bar": "met", "least_change_taken_as_resolved": "12%"}, "Young's modulus": {"bar": "missed, with an error in a change of 21% (23% among films), against a bar of 11% and 64% for predicting no change", "least_change_taken_as_resolved": "26%"}, "refractive index": {"bar": "missed, with an error in a change of 4.1% among films, against a bar of 3.5% and 19% for predicting no change", "least_change_taken_as_resolved": "7%"}, "dielectric constant κ": {"bar": "missed, with an error in a change of 37% (45% among films), against a bar of 15% and 90% for predicting no change", "least_change_taken_as_resolved": "57%"}, "Tauc gap": {"bar": "missed, with an error in a change of 23%, against a bar of 9% and 39% for predicting no change", "least_change_taken_as_resolved": "26%"}, "mean bond length": {"bar": "missed, with an error in a change of 2.7% among films, against a bar of 2% and 22% for predicting no change", "least_change_taken_as_resolved": "4%"}, "mean coordination number": {"bar": "missed, with an error in a change of 13% (15% among films), against a bar of 10% and 69% for predicting no change", "least_change_taken_as_resolved": "17%"}}}, "atoms_in_the_cell": {"Ba": 5, "La": 4, "O": 63, "Si": 26}, "density_g_per_cm3": 3.376, "youngs_modulus_gpa": 56.028, "mean_coordination": 4.629, "mean_bond_length_angstrom": 1.985, "formation_energy_ev_per_atom": -3.143, "bulk_modulus_gpa": 40.225, "shear_modulus_gpa": 22.096, "failures": [], "structure_from_the_learned_potential": {"cubic_cell_side_angstrom": 11.365, "positions_angstrom": {"Ba": [[4.759, 2.885, 0.188], [11.062, 8.025, 11.266], [10.033, 4.444, 5.547], [8.058, 8.715, 6.997], [6.617, 4.127, 3.283]], "La": [[6.271, 8.578, 3.403], [1.381, 7.847, 4.675], [1.82, 4.979, 8.338], [2.622, 2.577, 3.576]], "O": [[10.794, 5.035, 8.165], [10.03, 2.509, 8.67], [8.349, 10.644, 5.493], [1.008, 8.92, 2.161], [4.022, 4.284, 2.321], [4.214, 6.078, 9.832], [5.612, 9.012, 5.671], [9.785, 1.115, 3.928], [7.307, 9.685, 1.73], [9.174, 1.697, 6.305], [1.654, 10.277, 10.833], [9.876, 7.439, 2.393], [0.055, 3.883, 10.39], [7.294, 1.433, 4.367], [1.386, 3.354, 1.245], [1.436, 0.861, 6.083], [0.932, 9.497, 6.14], [10.964, 5.197, 1.559], [8.48, 0.73, 1.651], [3.205, 6.45, 0.979], [5.291, 11.105, 3.36], [8.742, 6.131, 0.634], [8.225, 8.02, 4.415], [3.027, 6.223, 3.723], [3.546, 8.471, 10.654], [0.451, 3.676, 3.641], [10.311, 2.553, 1.745], [3.585, 1.24, 1.834], [8.943, 5.045, 3.206], [5.705, 3.974, 9.361], [3.142, 0.972, 7.988], [8.864, 4.463, 9.997], [7.566, 2.477, 8.15], [5.497, 3.502, 6.903], [5.476, 0.331, 5.9], [2.627, 3.608, 10.238], [11.032, 11.332, 1.97], [10.501, 9.473, 3.846], [1.118, 1.473, 10.9], [5.901, 6.019, 7.753], [4.02, 11.098, 10.221], [7.901, 10.917, 10.771], [5.36, 6.608, 2.542], [3.294, 10.305, 5.596], [9.257, 9.022, 9.397], [6.864, 6.133, 10.234], [8.881, 0.122, 8.451], [1.393, 10.868, 3.91], [3.912, 10.096, 1.246], [4.962, 5.565, 5.352], [10.54, 10.985, 10.545], [2.489, 6.407, 6.262], [7.485, 4.952, 5.829], [5.397, 1.462, 8.908], [2.814, 3.993, 5.351], [1.281, 2.87, 7.762], [4.878, 2.248, 4.109], [7.016, 4.099, 0.624], [4.818, 10.307, 7.878], [5.964, 0.468, 0.956], [10.639, 7.071, 4.912], [1.696, 6.655, 10.134], [0.771, 0.295, 8.602]], "Si": [[5.675, 5.619, 9.304], [10.234, 4.013, 9.278], [0.027, 3.725, 2.113], [0.303, 10.146, 2.884], [8.65, 0.742, 5.046], [1.605, 1.338, 7.644], [6.02, 2.802, 8.258], [4.344, 0.24, 8.726], [6.044, 5.01, 6.442], [4.64, 0.068, 1.863], [4.792, 10.251, 6.23], [3.135, 6.901, 10.786], [8.916, 1.642, 7.908], [7.842, 5.109, 11.098], [9.74, 8.016, 3.93], [3.943, 5.89, 2.332], [1.331, 3.075, 10.989], [9.548, 5.879, 2.026], [7.441, 11.06, 0.953], [5.73, 0.973, 4.447], [9.894, 1.094, 2.31], [3.329, 5.478, 5.226], [3.253, 9.976, 11.115], [9.138, 10.549, 9.782], [1.707, 10.73, 5.524], [0.683, 0.102, 10.207]]}}, "structure_relaxed_by_dft": {"cubic_cell_side_angstrom": 11.36, "positions_angstrom": {"Ba": [[4.759, 2.881, 0.194], [11.043, 8.011, 11.253], [10.045, 4.411, 5.531], [8.013, 8.775, 7.014], [6.617, 4.109, 3.281]], "La": [[6.293, 8.565, 3.404], [1.393, 7.872, 4.677], [1.809, 4.991, 8.33], [2.621, 2.572, 3.597]], "O": [[10.778, 5.031, 8.16], [10.018, 2.495, 8.669], [8.355, 10.642, 5.449], [1.023, 8.917, 2.157], [4.027, 4.277, 2.338], [4.219, 6.077, 9.828], [5.582, 8.999, 5.669], [9.787, 1.14, 3.899], [7.321, 9.678, 1.721], [9.187, 1.69, 6.286], [1.632, 10.268, 10.851], [9.849, 7.439, 2.39], [0.046, 3.874, 10.392], [7.298, 1.444, 4.355], [1.402, 3.36, 1.237], [1.418, 0.887, 6.081], [0.933, 9.515, 6.157], [10.983, 5.21, 1.57], [8.474, 0.743, 1.624], [3.215, 6.44, 0.982], [5.298, 11.096, 3.367], [8.76, 6.114, 0.621], [8.235, 8.001, 4.449], [3.039, 6.235, 3.721], [3.532, 8.464, 10.658], [0.445, 3.655, 3.635], [10.316, 2.559, 1.711], [3.584, 1.242, 1.847], [8.946, 5.025, 3.198], [5.731, 3.973, 9.368], [3.138, 0.984, 7.982], [8.847, 4.448, 9.981], [7.552, 2.454, 8.116], [5.457, 3.501, 6.917], [5.513, 0.319, 5.913], [2.637, 3.615, 10.222], [11.024, 11.322, 1.955], [10.504, 9.458, 3.839], [1.129, 1.475, 10.9], [5.909, 6.008, 7.748], [3.991, 11.095, 10.231], [7.879, 10.92, 10.747], [5.378, 6.603, 2.544], [3.29, 10.35, 5.584], [9.258, 9.021, 9.395], [6.865, 6.139, 10.242], [8.873, 0.109, 8.425], [1.377, 10.876, 3.912], [3.898, 10.085, 1.264], [4.963, 5.564, 5.352], [10.52, 11.008, 10.542], [2.498, 6.429, 6.259], [7.48, 4.9, 5.819], [5.389, 1.459, 8.926], [2.8, 4.009, 5.364], [1.258, 2.876, 7.777], [4.869, 2.237, 4.134], [7.016, 4.091, 0.63], [4.796, 10.303, 7.882], [5.955, 0.459, 0.961], [10.667, 7.038, 4.88], [1.689, 6.634, 10.142], [0.776, 0.286, 8.604]], "Si": [[5.681, 5.618, 9.304], [10.226, 4.001, 9.271], [0.041, 3.725, 2.1], [0.304, 10.142, 2.875], [8.66, 0.75, 5.018], [1.595, 1.347, 7.65], [6.012, 2.794, 8.26], [4.327, 0.243, 8.737], [6.04, 4.991, 6.44], [4.635, 0.06, 1.873], [4.782, 10.251, 6.232], [3.133, 6.89, 10.784], [8.913, 1.634, 7.888], [7.842, 5.099, 11.09], [9.743, 7.999, 3.936], [3.954, 5.885, 2.334], [1.339, 3.08, 10.975], [9.553, 5.871, 2.023], [7.434, 11.056, 0.94], [5.739, 0.968, 4.455], [9.892, 1.101, 2.279], [3.33, 5.49, 5.224], [3.232, 9.966, 11.128], [9.129, 10.553, 9.774], [1.696, 10.75, 5.526], [0.676, 0.105, 10.213]]}}, "run_times": ["melt and quench on the learned potential PET-MAD-S 1.6 (with VASP's single points, to correct its pressure), 6 runs (98 to 101 atoms): 6,065 to 8,910 s each on 4 vCPUs (AMD EPYC).", "r²SCAN+rVV10 relaxation in VASP, 6 runs (98 to 101 atoms): 272 to 2,309 s each on 16 vCPUs (AMD EPYC, Intel Xeon).", "r²SCAN response to a field in VASP, 4 runs (98 to 101 atoms): 1,168 to 2,455 s each on 16 vCPUs (AMD EPYC, Intel Xeon).", "r²SCAN response to a field in VASP (again, by damped steps, as the Born charges had missed their sum rule), 2 runs (101 atoms): 1,863 to 2,414 s each on 16 vCPUs (AMD EPYC).", "r²SCAN+rVV10 force constants in VASP, 4 runs (98 to 101 atoms): 621 to 1,215 s each on 16 vCPUs (AMD EPYC, Intel Xeon).", "r²SCAN+rVV10 elastic constants in VASP, 6 runs (98 to 101 atoms): 965 to 2,016 s each on 16 vCPUs (AMD EPYC, Intel Xeon).", "HSE06 levels in VASP, 4 runs (98 to 101 atoms): 299 to 773 s each on 16 vCPUs (AMD EPYC, Intel Xeon).", "r²SCAN optical spectrum in VASP, 4 runs (98 to 101 atoms): 415 to 1,480 s each on 16 vCPUs (AMD EPYC, Intel Xeon)."]}